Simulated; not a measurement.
{"formula": "Mn2Pt5Zn", "space_group": "Pbam", "property": "plasma frequency and Fermi velocity", "method": {"name": "r²SCAN", "program": "The DFT code and BoltzTraP2 26.3.1", "known_error": "In our tests on 28 metals, its plasma frequencies missed the measured ones by 13% in the median and were mostly too high, most of all in the magnets Fe and FeSn, at 1.7 and 2.6 times the measured."}, "notes": ["BoltzTraP2 interpolated the bands from 2652 irreducible k-points. The sums over the Fermi surface are at 300 K, without spin–orbit coupling. The plasma frequency is Drude's, unscreened. All electrons are taken to have one mean free path λ, which isn't calculated. Correlations that make electrons heavier are left out.", "These are the figures of the magnetic order that is given, and can change much with that order.", "The remaining notes are on the crystal's structure and ground state.", "r²SCAN can give a metal moments that are too large, or that the real one lacks, and can choose the wrong order."], "structure": {"cell": {"a": 5.476, "b": 10.893, "c": 3.951}, "sites": [["Mn", "4g", 0.2208, 0.1316, 0], ["Pt", "2b", 0, 0, 0.5], ["Pt", "4g", 0.2233, 0.384, 0], ["Pt", "4h", 0.031, 0.745, 0.5], ["Zn", "2d", 0, 0.5, 0.5]], "relaxed_in": "r²SCAN", "starting_structure": "a calculated one from the Alexandria database"}, "values": {"plasma_frequency_eV": 3.86, "rms_fermi_velocity_1e5_m_per_s": 4.67, "resistivity_times_mean_free_path_1e-16_ohm_m2": 17.0, "lowest_plasma_frequency_eV": 3.66, "highest_plasma_frequency_eV": 4.16, "resistivity_times_mean_free_path_along_best_axis_1e-16_ohm_m2": 15.0, "resistivity_times_mean_free_path_along_worst_axis_1e-16_ohm_m2": 21.1, "spin_polarisation_of_current_percent": 40}, "ground_state": {"method": "r²SCAN", "program": "dft", "energy_above_hull_meV_per_atom": 4, "magnetic_order": "ferromagnetic"}, "notes_on_the_results": {"notes": ["The plasma frequency is 4.16 eV along a, 3.74 along c and 3.66 along b, with a root mean square of 3.86.", "The resistivity times λ is 15.0 × 10⁻¹⁶ Ω m² along a, 15.9 along c and 21.1 along b, with a harmonic mean of 17.0.", "The mean plasma frequency is 3.22 eV for the majority spin and 2.12 eV for the minority spin, which add in squares. In these sums the two spins have 0.23 and 0.16 states per eV and atom, with root-mean-square velocities of 5.06 and 4.02 × 10⁵ m/s. With one relaxation time, the current's spin polarisation is 40%, in favour of the majority spin."]}, "run_times": {"this_property": ["r²SCAN single point with band energies, 26 runs (16 atoms, 400 k-points, spin-polarised): from 30 s (bands at 261 k-points) to 2.3 min (bands at 165 k-points) on 16 vCPUs, summing to 28 min.", "BoltzTraP2, band interpolation and Boltzmann transport, 5 runs (16 atoms, 18 bands): from 12 s (64 irreducible k-points) to 67 s (2,652 irreducible k-points) on 4 vCPUs (AMD EPYC), summing to 2.2 min.", "Together these used 7.7 vCPU-hours."]}}